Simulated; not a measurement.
{"formula": "CsAuBr3", "space_group": "I4/mmm", "property": "Seebeck coefficient against doping and temperature", "of": {"carriers": "holes"}, "method": {"name": "Boltzmann equation at a constant relaxation time, on r²SCAN's bands with spin–orbit coupling and without rVV10", "program": "The DFT code and BoltzTraP2 26.3.1", "known_error": "In our tests on 18 doped crystals with gaps under 1 eV in r²SCAN, it missed 76 measured coefficients by 24 μV/K in the median, and nine in ten by under 100."}, "notes": ["BoltzTraP2 interpolated the bands from 341 k-points that symmetry leaves distinct, and misses further points near the edges by about 1 meV.", "Each mass is that of one parabolic band with as many holes and the same conductivity or Seebeck coefficient. Those are of the holes alone, and count the undoped crystal's own among them.", "The values without an axis are for grains of all orientations side by side.", "While one sign of carrier conducts, the coefficient depends on how the relaxation time changes with energy, and not on its length. The second set of values has scattering in proportion to the density of states, which in doped crystals missed measurements by more, nearly always falling short, and sometimes had the wrong sign.", "The highest power factor is sought among the dopings of 10¹⁷ to 10²¹ per cm³ that give the coefficient the carriers' own sign, and leave the Fermi level within 0.5 eV of the gap.", "Doping only moves the Fermi level in the static crystal's bands, which is crude at 10²¹ per cm³. Phonon drag and polarons are left out, and whether the crystal can be so doped or so heated isn't calculated."], "caution": "Some of these results are doubtful; see the notes after them.", "values": {"net_doping_per_cm3": [1e+18, 1e+19, 1e+20, 1e+21], "seebeck_coefficient_microvolt_per_K": {"300 K": [449, 257, 101, 26], "600 K": [126, 334, 177, 53], "900 K": [2, 133, 220, 75]}, "seebeck_coefficient_with_scattering_by_density_of_states_microvolt_per_K": {"300 K": [386, 196, 47, 11], "600 K": [156, 268, 106, 20], "900 K": [-2, 102, 147, 37]}, "seebeck_coefficient_by_axis_microvolt_per_K": {"a": {"300 K": [449, 256, 101, 26], "600 K": [112, 333, 177, 53], "900 K": [-9, 123, 219, 76]}, "c": {"300 K": [457, 264, 103, 29], "600 K": [492, 359, 179, 49], "900 K": [392, 368, 227, 65]}}, "conductivity_over_relaxation_time_1e18_per_ohm_m_s": {"300 K": [0.16, 1.5, 13, 70], "600 K": [0.39, 1.3, 11, 67], "900 K": [2.1, 2.3, 9.7, 63]}, "conductivity_over_relaxation_time_by_axis_1e18_per_ohm_m_s": {"a": {"300 K": [0.22, 2.2, 18, 99], "600 K": [0.56, 1.8, 16, 95], "900 K": [3.1, 3.3, 14, 89]}, "c": {"300 K": [0.026, 0.25, 2.3, 13], "600 K": [0.043, 0.22, 2.0, 12], "900 K": [0.19, 0.28, 1.7, 11]}}, "undoped_seebeck_coefficient_microvolt_per_K": {"300 K": -32, "600 K": -21, "900 K": -14}, "undoped_seebeck_coefficient_with_scattering_by_density_of_states_microvolt_per_K": {"300 K": 233, "600 K": 36, "900 K": -15}, "undoped_seebeck_coefficient_by_axis_microvolt_per_K": {"a": {"300 K": -56, "600 K": -36, "900 K": -25}, "c": {"300 K": 844, "600 K": 515, "900 K": 395}}, "undoped_conductivity_over_relaxation_time_1e18_per_ohm_m_s": {"300 K": 0.0032, "600 K": 0.37, "900 K": 2.1}, "undoped_conductivity_over_relaxation_time_by_axis_1e18_per_ohm_m_s": {"a": {"300 K": 0.0047, "600 K": 0.54, "900 K": 3.1}, "c": {"300 K": 0.00026, "600 K": 0.031, "900 K": 0.18}}, "undoped_carriers_of_each_sign_per_cm3": {"300 K": 1e+16, "600 K": 1.4e+18, "900 K": 9.9e+18}, "fermi_level_below_the_valence_band_top_eV": {"300 K": [-0.07, -0.01, 0.09, 0.31], "600 K": [-0.17, -0.08, 0.06, 0.31], "900 K": [-0.19, -0.15, 0.01, 0.29]}, "conductivity_mass_in_electron_masses": {"300 K": [0.18, 0.18, 0.22, 0.4], "600 K": [0.22, 0.23, 0.25, 0.42], "900 K": [0.28, 0.28, 0.3, 0.45]}, "seebeck_mass_in_electron_masses": {"300 K": [0.71, 0.72, 0.78, 0.87], "600 K": [0.8, 0.8, 0.85, 0.9], "900 K": [0.86, 0.86, 0.88, 0.86]}, "highest_power_factor_over_relaxation_time_1e10_W_per_m_K2_s": {"300 K": 14, "600 K": 36, "900 K": 55}, "doping_at_that_power_factor_per_cm3": {"300 K": 5e+19, "600 K": 2e+20, "900 K": 3e+20}, "seebeck_coefficient_at_that_power_factor_microvolt_per_K": {"300 K": 137, "600 K": 145, "900 K": 155}, "gap_of_these_bands_eV": 0.41}, "structure": {"cell": {"a": 7.677, "c": 11.26}, "sites": [["Cs", "4d", 0, 0.5, 0.25], ["Au", "2a", 0, 0, 0], ["Au", "2b", 0, 0, 0.5], ["Br", "4e", 0, 0, 0.2174], ["Br", "8h", 0.2704, 0.2704, 0]], "relaxed_in": "r²SCAN+rVV10", "starting_structure": "a calculated one from the Materials Project"}, "ground_state": {"method": "r²SCAN+rVV10", "program": "dft", "energy_above_hull_meV_per_atom": 0, "magnetic_order": "none"}, "notes_on_the_results": {"notes": ["The undoped crystal's own electrons and holes change the coefficient by 10 μV/K or more up to 10¹⁹ per cm³ at 600 K and up to 10¹⁹ at 900 K, and the second set's often at heavier doping and lower temperature too. Those values hang on the gap, and on giving electrons and holes the same relaxation time. r²SCAN usually makes a gap too narrow. HSE06 gives these bands a gap of 0.72 eV.", "The bands have a gap of 0.41 eV, against a gap of 0.42 eV without spin–orbit coupling.", "Within 0.3 eV of their top, the valence bands have maxima at a point near k = (0.4, 0, 0.01) (4 valleys). Here k is in the reciprocal axes of the conventional cell. Valleys with a barrier of under 15 meV between them count as one.", "The undoped values hang on the gap, and the coefficient above all on the assumption that electrons and holes have the same relaxation time. At 300 and 600 K the two sets disagree even in its sign, so the bands alone don't settle it. At 300 K they hold only for a perfect crystal, since a real one's defects can outnumber so few carriers.", "The remaining notes are on the crystal's structure and ground state.", "In r²SCAN+rVV10, a gap as narrow as this crystal's is often half the real one, or less."]}, "run_times": {"this_property": ["r²SCAN single point, 2 runs (10 atoms): 5 s (3×3×3 k-mesh) and 8 s (5×5×5 k-mesh) on 4 vCPUs (AMD EPYC).", "r²SCAN single point with band energies, 4 runs (10 atoms, 75 k-points): from 7 s (bands at 11 k-points) to 13 s (bands at 60 k-points) on 4 vCPUs (AMD EPYC), summing to 41 s.", "r²SCAN+SOC single point with band energies, 4 runs (10 atoms, 75 k-points): from 13 s (bands at 18 k-points) to 50 s (bands at 163 k-points) on 16 vCPUs (AMD EPYC), summing to 2.1 min.", "BoltzTraP2, band interpolation and Boltzmann transport (10 atoms, 5 bands, 341 irreducible k-points): 5 s on 4 vCPUs (AMD EPYC).", "BoltzTraP2, band interpolation and search for valleys (10 atoms, 5 bands, 341 irreducible k-points): 7 s on 4 vCPUs (AMD EPYC).", "Together these used 38 vCPU-minutes."]}}